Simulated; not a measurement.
{"formula": "YbPdPb", "space_group": "P-62m", "property": "band gap", "method": {"name": "HSE06, without phonons or spin–orbit coupling", "program": "dft", "known_error": "In our tests HSE06 closed several narrow gaps, of up to 0.3 eV, and an optical one of 0.75 eV. A zero can also be false where the real crystal has a lower symmetry."}, "notes": ["The remaining notes are on the crystal's structure and ground state.", "r²SCAN binds trivalent Yb too weakly, by about 0.6 eV for each Yb atom beyond its usual error, and divalent YbCl₂ by 0.4, in our tests against measurement. It also puts Yb's filled 4f levels too high, which narrows the gap of a compound of divalent Yb or closes it."], "caution": "The crystal's structure or ground state is in some doubt; see the notes after the results.", "structure": {"cell": {"a": 7.887, "c": 3.788}, "sites": [["Yb", "3f", 0.3979, 0, 0], ["Pd", "1a", 0, 0, 0], ["Pd", "2d", "1/3", "2/3", 0.5], ["Pb", "3g", 0.7282, 0, 0.5]], "relaxed_in": "r²SCAN", "starting_structure": "a calculated one from the Materials Project"}, "values": {"band_gap_eV": 0.0, "band_gap_with_spin_orbit_eV": null}, "ground_state": {"method": "r²SCAN", "program": "dft", "energy_above_hull_meV_per_atom": 0, "band_gap_eV": 0.0, "band_gap_with_spin_orbit_eV": 0.0, "magnetic_order": "none"}, "notes_on_the_results": {"notes": ["HSE06 with spin–orbit coupling wasn't run, since so plain a metal would have no gap with it either.", "The remaining notes are on the crystal's structure and ground state.", "Learned potentials relaxed some other structures of this formula and put them higher, and DFT didn't calculate them, so one may still be lower.", "Spin–orbit coupling takes the ground state's density of states at the Fermi level from 1.00 to 2.64 per eV per atom. So large a change may come from a sharp peak, and is then unreliable."]}, "run_times": {"this_property": ["HSE06 single point with band energies (9 atoms, 112 k-points, bands at 7 k-points): 2.8 min on 16 vCPUs (AMD EPYC)."]}}